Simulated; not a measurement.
{"formula": "Li3Co3MnO8", "space_group": "C2/m", "property": "effective masses", "method": {"name": "r²SCAN+U without spin–orbit coupling or phonons, as the bare bands' conductivity masses, averaged over each edge's carriers at 300 K", "program": "The DFT code and BoltzTraP2 26.3.1"}, "notes": ["A carrier's mass is the harmonic mean over directions.", "The distance to the next band is the least at one k-point, among the states within 0.1 eV of the edge.", "The masses are averaged over magnetic domains.", "The moments are held in their order, which a real crystal may have lost at 300 K. Another order, even of nearly the same energy, can halve or double a heavy mass.", "These masses can depend strongly on the U, and with the same U two codes differed by a quarter in one of our tests. Real carriers in such a crystal may hop as small polarons, which are left out.", "The remaining notes are on the crystal's structure and ground state.", "In our tests on oxides, the gap in r²SCAN with a U missed measured ones by 0.5 eV on average, and was about as often too wide as too narrow.", "r²SCAN+U can choose the wrong magnetic order, or give one to a crystal that really has none."], "caution": "Some of these results are doubtful; see the notes after them.", "values": {"electron_mass_mₑ": 3.0, "electron_masses_by_direction_mₑ": {"along a": 1.7, "along b": 3.4, "normal to the ab plane": 7.6}, "electron_density_of_states_mass_mₑ": 3.3, "effective_density_of_conduction_states_at_300_K_per_cm3": 1.5e+20, "distance_to_the_next_conduction_band_of_its_spin_eV": 0.32, "hole_mass_mₑ": 5.2, "hole_masses_by_direction_mₑ": {"at 8° from a": 4.1, "along b": 5.6, "at 8° from the normal to the ab plane": 6.6}, "hole_density_of_states_mass_mₑ": 9.3, "effective_density_of_valence_states_at_300_K_per_cm3": 7.1e+20, "distance_to_the_next_valence_band_of_its_spin_eV": 0.0}, "structure": {"cell": {"a": 9.728, "b": 5.602, "c": 5.702, "beta": 123.56}, "sites": [["Li", "2a", 0, 0, 0], ["Li", "4e", 0.25, 0.25, 0], ["Co", "2c", 0, 0, 0.5], ["Co", "4f", 0.25, 0.25, 0.5], ["Mn", "2d", 0, 0.5, 0.5], ["O", "4i", 0.233, 0, 0.7108], ["O", "4i", 0.2632, 0, 0.2812], ["O", "8j", 0.0125, 0.2494, 0.287]], "relaxed_in": "r²SCAN+U (U = 2.3 eV on Co and 1.7 eV on Mn)", "starting_structure": "a calculated one from the Materials Project"}, "ground_state": {"method": "r²SCAN+U", "program": "dft", "energy_above_hull_meV_per_atom": 37, "magnetic_order": "antiferromagnetic"}, "notes_on_the_results": {"notes": ["The magnetic cell is twice as large as the crystal's primitive cell. That folds the bands, so the next band can be the same one, brought from another wavevector."], "on_the_method": {"known_error": "We have no test on magnets or on bands as narrow as its holes', whose masses depend strongly on the functional and the U, and whose real carriers often hop as small polarons."}}, "run_times": {"this_property": ["r²SCAN+U single point with band energies, 5 runs (30 atoms, 192 k-points, spin-polarised): from 46 s (bands at 100 k-points) to 4.9 min (bands at 320 k-points) on 16 vCPUs, summing to 9.3 min.", "BoltzTraP2, band interpolation and Boltzmann transport (30 atoms, 20 bands, 636 irreducible k-points): 19 s on 4 vCPUs (AMD EPYC).", "Together these used 2.5 vCPU-hours."]}}